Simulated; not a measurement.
{"formula": "NbMnSi", "space_group": "P-62m", "property": "relaxed structure and formation energy", "method": {"name": "r²SCAN", "program": "dft", "known_error": "On magnetic metals in our tests, it missed measured formation enthalpies by 0.08 eV per atom and volumes by 2% on average."}, "notes": ["A learned potential took the relaxation's first steps, and DFT finished it. No distortion of lower symmetry was looked for, except any that an order of spins or orbitals brings, so the crystal may be unstable against one.", "The hull is built from a list of measured and predicted phases of these elements, in the same method. Most of those were relaxed by a learned potential and then loosely by DFT, which in a few left the potential's cell as it was.", "In our tests the cohesive energies of 22 transition metals missed by 0.4 eV per atom on average, and a compound carries its elements' errors in proportion.", "The states at the Fermi level are averaged over about 0.1 eV.", "A label such as Si1 counts that element's sites, in the structure's order.", "The formation energy is relative to bcc Nb, antiferromagnetic δ-Mn (lower in r²SCAN than its usual form) and diamond Si.", "A real form can lie above another if it is made at high pressure or temperature. DFT can also misrank two forms, as r²SCAN puts rutile above anatase, and hcp Co above bcc.", "r²SCAN can give a metal moments that are too large, or that the real one lacks, and can choose the wrong order."], "caution": "Some of these results are doubtful; see the notes after them.", "structure": {"cell": {"a": 6.495, "c": 3.538}, "sites": [["Nb", "3f", 0.4112, 0, 0], ["Mn", "3g", 0.7503, 0, 0.5], ["Si", "1a", 0, 0, 0], ["Si", "2d", "1/3", "2/3", 0.5]], "relaxed_in": "r²SCAN", "before_relaxation": {"source": "a measured one from the Crystallography Open Database", "space_group": "P-62m", "cell": {"a": 6.416, "c": 3.553}, "sites": [["Nb", "3f", 0.411, 0, 0], ["Mn", "3g", 0.758, 0, 0.5], ["Si", "1a", 0, 0, 0], ["Si", "2d", "1/3", "2/3", 0.5]]}}, "values": {"formation_energy_eV_per_atom": -0.599, "energy_above_hull_meV_per_atom": 11, "cohesive_energy_eV_per_atom": 5.38, "band_gap_eV": 0.0, "states_at_fermi_level_per_eV_per_atom": 0.56, "unenhanced_sommerfeld_coefficient_mJ_per_K2_per_mol_of_atoms": 1.31, "density_g_per_cm3": 6.78, "volume_Å3_per_atom": 14.36, "magnetic_order": "antiferromagnetic", "kind_of_order_is_decided_in_this_method": true, "net_moment_μB_per_formula_unit": 0.0, "dimensions_of_bonding": 3, "is_polar": false, "nearest_neighbours_Å": {"Mn–Si": 2.4, "Nb–Si": 2.64}, "neighbours": {"Nb": "5 Si (4 at 2.64 and 1 at 2.67 Å), 6 Mn (2 at 2.82 and 4 at 2.93 Å) and 4 Nb at 3.40 Å", "Mn": "4 Si (2 at 2.40 and 2 at 2.48 Å), 2 Mn at 2.81 Å and 6 Nb (2 at 2.82 and 4 at 2.93 Å)", "Si1": "6 Mn at 2.40 Å and 3 Nb at 2.67 Å", "Si2": "3 Mn at 2.48 Å and 6 Nb at 2.64 Å"}, "shortest_distances_of_other_pairs_Å": {"Si–Si": 3.54}, "lowest_mixture_of_other_formulas": [{"formula": "Nb5Si3", "space_group": "I4/mcm", "share_of_atoms": 0.533, "formation_energy_eV_per_atom": -0.738, "structure_is_from": "the Materials Project"}, {"formula": "Mn5Si3", "space_group": "P6_3/mcm", "share_of_atoms": 0.356, "formation_energy_eV_per_atom": -0.378, "structure_is_from": "the Materials Project"}, {"formula": "Mn", "share_of_atoms": 0.111}], "energy_above_that_mixture_meV_per_atom": -71}, "measured": ["Measured at an unlisted temperature: a = 6.416 Å and c = 3.553 Å (Bulletin de la Societe Chimique de France, page 1303, 1968; COD 1008919). The relaxed volume is 2.0% larger. In the measured cell, the relaxed fractional coordinates put every atom within 0.05 Å of its measured place.", "Measured: volume 14.07 Å³/atom (diffraction)."], "notes_on_the_results": {"notes": ["The crystal lies 11 meV per atom above another structure of this formula, one built by analogy with a form of NbFeSi, in space group Pnma. That structure has a formation energy of −0.610 eV per atom and 14.1 Å³ per atom, and is listed with 12 atoms in its primitive cell. On its own mesh of k-points, that structure's gap is zero in r²SCAN (a full calculation may find another magnetic order).", "The relaxed crystal is itself among the listed phases, one from the Materials Project, and the Materials Project or the COD lists a sample in its space group.", "In its magnetic order, a distortion shifts atoms by up to 0.02 Å, which is averaged out in the structure that is given."]}, "run_times": {"relaxation_and_ground_state": ["r²SCAN single point, 5 runs (9 atoms, spin-polarised): from 11 s (112 k-points) to 58 s (896 k-points) on 4 vCPUs (AMD EPYC), summing to 2.4 min.", "r²SCAN single point, 11 runs (spin-polarised): from 8 s (18 atoms, 6×6×6 k-mesh, light settings) to 57 s (18 atoms, 198 k-points, light settings) on 16 vCPUs, summing to 4.8 min.", "r²SCAN relaxation, 4 runs (spin-polarised, 6 steps): from 62 s (18 atoms, 144 k-points) to 84 s (9 atoms, 396 k-points) on 16 vCPUs (AMD EPYC), summing to 5.0 min.", "r²SCAN single point with band energies (18 atoms, 448 k-points, bands at 179 k-points, spin-polarised): 68 s on 16 vCPUs (AMD EPYC).", "Together these used 3.1 vCPU-hours."]}}